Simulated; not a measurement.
{"reaction": "Ti(NiPr2)(OMe)3 → Ti(OMe)3 + NiPr2", "what": "Loss of NiPr2 from (diisopropylamido)trimethoxotitanium as a radical, in the gas", "ligands": {"NiPr2": "diisopropylamido", "OMe": "methoxo"}, "about": "Each species is calculated as one uncharged molecule in vacuum, in its lowest form found, whatever its form in a real solid, liquid or vapour. Molecules are chosen to fill series, and some have never been made.", "series": ["Loss of NiPr2 from M(NiPr2)(OMe)3 as a radical, in the gas", "Loss of X from Ti(OMe)3X as a radical, in the gas", "Loss of NiPr2 from Ti(NiPr2)Z3 as a radical, in the gas"], "method": {"program": "The DFT code, in Gaussian basis sets, with all electrons and scalar relativity (X2C).", "structures": "Shapes, conformers and spins were searched with the learned potential OrbMol-v2. The lowest few of each spin were then relaxed in PBE0-D3(BJ), which also gave the harmonic vibrations. That used x2c-TZVPPall on C and H, and the energies' basis on other atoms.", "energies": "Single points on those structures, each with a search for lower electronic states, in x2c-TZVPPall (quadruple zeta from K on) with added diffuse functions, and with no counterpoise correction. Open shells are unrestricted, and so is a singlet where that lowers it. Each species has the spin that is lowest in ωB97M-V, which is the main method. ωB97M(2) is a double hybrid. Its second-order term can fail badly for a partly filled d shell, above all in the first row.", "CCSD(T)": "On restricted Hartree–Fock orbitals, in x2c-TZVPPall, plus MP2's change on going to x2c-QZVPPall with added diffuse functions. Hf to Hg instead have cc-pwCVTZ-PP and cc-pwCVQZ-PP, with core potentials. The valence is correlated, with any shells just under it, and the rest is frozen. It isn't extrapolated to a complete basis.", "thermal_terms": "An ideal gas at 1 bar, of rigid rotors with PBE0-D3(BJ)'s unscaled harmonic vibrations. The entropy of modes under about 100 cm⁻¹ is damped by Grimme's formula. Only one conformer counts, so entropies and free energies of floppy molecules are rough. All the methods share these terms, and the spin–orbit shift.", "charges_and_bond_orders": "Intrinsic charges and spin populations come from the DFT code's own form of intrinsic atomic orbitals, and bond orders are Wiberg–Mayer indices in similar orbitals.", "spin_orbit_coupling": "Only degenerate radicals' first-order lowering is counted, from their PBE0 orbitals, or for a free atom from the DFT code's built-in PBE atom."}, "check_against_measurements": "This reaction counts as unchecked, as the check had too few cases like it. On 30 measured transition metals' bond enthalpies (nearly all to F, Cl or methyl, and none of them to Zr or Hf), ωB97M-V is off by a mean of 18 kJ/mol (4.8%), and passes the marks that were set beforehand.", "check_of_the_search": "Of 139 random reactions that were searched again, with 2.5 times the effort and other random starts, 0 of 263 species and 2 of 32 saddles came out over 4 kJ/mol lower. The largest fall in a barrier was 41 kJ/mol (13%). The reaction enthalpies moved by a mean of 0.1 kJ/mol (0.04%). That leaves out 1 whose repeat hadn't ended.", "doubts": ["Some of these results are doubtful; see the notes after them."], "products_less_reactants": {"enthalpy_at_298_K_kJ_per_mol": {"ωB97M-V": 277.5, "PBE0-D3(BJ)": 279.7, "r²SCAN-D4": 292.0, "ωB97M(2)": 297.8, "CCSD(T)": 306.6}, "agreement": "The 5 values agree on its sign. They span 29 kJ/mol, or 10% of ωB97M-V's.", "its_parts_kJ_per_mol": {"ωB97M-V electronic energy": 286.3, "spin–orbit shift": 0.0, "PBE0-D3(BJ) zero-point energy": -9.8, "heating to 298 K": 1.0}, "PBE0-D3(BJ)_entropy_at_298_K_J_per_mol_K": 207, "ωB97M-V_Gibbs_energy_at_1_bar_kJ_per_mol": {"298 K": 216, "500 K": 172, "700 K": 128}, "D3(BJ)_dispersion's_part_of_PBE0's_value_kJ_per_mol": 33.5}, "the_broken_bond_in_PBE0-D3(BJ)": {"ligand": "NiPr2", "distances_Å": {"Ti–N": 1.883}, "bond_order": 1.01, "relaxed_force_constant_N_per_m": 325, "ligand's_intrinsic_charge_e": -0.28, "ligand's_Bader_charge_e": -0.46, "electronic_energy_to_part_the_unrelaxed_fragments_kJ_per_mol": 358, "their_relaxation_afterwards_kJ_per_mol": {"the rest": -53, "the ligand": -17}}, "ceilings_on_the_rate": {"method": "A rough ceiling, as no path was searched: the equilibrium constant, times the rate at which the two products would rejoin if every collision of hard spheres 5 Å across did so, and at most kT/h. A barrier to rejoining, a change of spin or the need to line up makes the real rate lower, perhaps by powers of ten. It's the forward rate alone, in the high-pressure limit, so a small molecule at a reactor's pressure can be far slower, and a surface far faster. The rates aren't checked against measurements, and an error of 10 kJ/mol changes one 8-fold at 300 °C. The methods share their entropies, whose error can be tenfold too, and isn't in the spread.", "200 °C": {"log10_of_the_rate_per_s": {"ωB97M-V": -9.9, "PBE0-D3(BJ)": -10.2, "r²SCAN-D4": -11.5, "ωB97M(2)": -12.2, "CCSD(T)": -13.1}, "spread_across_methods_in_powers_of_ten": 3.2, "in_ωB97M-V": {"set_by": "the products' parting", "ΔH_kJ_per_mol": 276, "log10_of_the_prefactor_of_exp(−ΔH/RT)_per_s": 20.5}}, "300 °C": {"log10_of_the_rate_per_s": {"ωB97M-V": -4.6, "PBE0-D3(BJ)": -4.7, "r²SCAN-D4": -5.9, "ωB97M(2)": -6.4, "CCSD(T)": -7.2}, "spread_across_methods_in_powers_of_ten": 2.7, "in_ωB97M-V": {"set_by": "the products' parting", "ΔH_kJ_per_mol": 274, "log10_of_the_prefactor_of_exp(−ΔH/RT)_per_s": 20.5}}, "400 °C": {"log10_of_the_rate_per_s": {"ωB97M-V": -0.8, "PBE0-D3(BJ)": -1.0, "r²SCAN-D4": -1.9, "ωB97M(2)": -2.4, "CCSD(T)": -3.0}, "spread_across_methods_in_powers_of_ten": 2.3, "in_ωB97M-V": {"set_by": "the products' parting", "ΔH_kJ_per_mol": 273, "log10_of_the_prefactor_of_exp(−ΔH/RT)_per_s": 20.4}}}, "species": [{"species": "Ti(NiPr2)(OMe)3", "name": "(diisopropylamido)trimethoxotitanium", "formula": "C9H23NO3Ti", "spin": "singlet", "starts_relaxed": {"by the learned potential": 48, "by DFT, until clearly higher": 2}, "in_PBE0-D3(BJ)": {"bonds_to_the_centre": [{"ligand": "NiPr2", "count": 1, "distances_Å": {"Ti–N": 1.883}, "bond_order": 1.01, "relaxed_force_constant_N_per_m": 325, "ligand's_intrinsic_charge_e": -0.28}, {"ligand": "OMe", "count": 1, "distances_Å": {"Ti–O": 1.79}, "bond_order": 0.98, "relaxed_force_constant_N_per_m": 344, "ligand's_intrinsic_charge_e": -0.37}, {"ligand": "OMe", "count": 2, "distances_Å": {"Ti–O": 1.801}, "bond_order": 0.93, "relaxed_force_constant_N_per_m": 326, "ligand's_intrinsic_charge_e": -0.4}], "angles_degrees": {"N–Ti–O": [108, 110], "O–Ti–O": [108, 112]}, "centre's_charge_e": {"intrinsic": 1.45, "Bader": 2.26}, "dipole_moment_D": 0.97, "highest_filled_level_eV": -6.1, "orbital_gap_eV": 5.57, "zero_point_energy_kJ_per_mol": 838.3, "entropy_at_298_K_J_per_mol_K": 651, "strongest_harmonic_infrared_bands_[cm⁻¹,km/mol]": [[624, 221], [1171, 261], [1195, 885], [1225, 254], [2995, 220]], "atoms_Å": "Ti 0.000 0.000 0.000; C -0.788 -0.156 -3.793; C -1.031 0.616 -2.500; C -1.741 1.940 -2.755; N 0.181 0.776 -1.706; C 1.275 1.537 -2.294; C 2.545 0.700 -2.367; C 1.522 2.840 -1.542; H -0.131 0.395 -4.469; H -1.730 -0.328 -4.319; H -0.327 -1.121 -3.582; H -1.717 0.001 -1.898; H -1.125 2.606 -3.363; H -2.681 1.780 -3.288; H -1.957 2.442 -1.810; H 0.991 1.798 -3.320; H 2.373 -0.212 -2.942; H 2.864 0.415 -1.362; H 3.357 1.258 -2.837; H 0.616 3.446 -1.508; H 1.828 2.627 -0.516; H 2.312 3.423 -2.022; C 1.956 1.022 2.130; O 1.429 0.473 0.968; H 2.685 1.800 1.880; H 2.466 0.254 2.719; H 1.172 1.472 2.749; C -2.890 0.302 0.927; O -1.535 0.554 0.761; H -3.093 -0.775 0.962; H -3.472 0.734 0.103; H -3.246 0.748 1.861; C 0.130 -2.866 -1.061; O -0.102 -1.788 -0.219; H -0.787 -3.155 -1.586; H 0.477 -3.730 -0.485; H 0.893 -2.630 -1.812"}}, {"species": "Ti(OMe)3", "name": "trimethoxotitanium", "formula": "C3H9O3Ti", "spin": "doublet", "⟨S²⟩_in_ωB97M-V": 0.752, "starts_relaxed": {"by the learned potential": 32, "by DFT, until clearly higher": 1}, "in_PBE0-D3(BJ)": {"bonds_to_the_centre": [{"ligand": "OMe", "count": 3, "distances_Å": {"Ti–O": 1.791}, "bond_order": 0.95, "relaxed_force_constant_N_per_m": 405, "ligand's_intrinsic_charge_e": -0.42}], "angles_degrees": {"O–Ti–O": [120]}, "centre's_charge_e": {"intrinsic": 1.25, "Bader": 1.92}, "centre's_intrinsic_spin_population": 1.07, "dipole_moment_D": 0.03, "highest_filled_level_eV": -5.28, "orbital_gap_eV": 4.35, "zero_point_energy_kJ_per_mol": 325.9, "entropy_at_298_K_J_per_mol_K": 468, "strongest_harmonic_infrared_bands_[cm⁻¹,km/mol]": [[206, 29], [620, 308], [1226, 1595], [3004, 346], [3072, 224]], "atoms_Å": "Ti 0.000 0.000 0.000; C -2.949 -1.004 0.613; O -1.660 -0.564 0.366; H -2.949 -1.786 1.380; H -3.402 -1.415 -0.295; H -3.578 -0.181 0.968; C 1.342 -0.716 -2.787; O 0.753 -0.405 -1.573; H 0.824 -1.552 -3.268; H 2.392 -0.996 -2.649; H 1.306 0.144 -3.464; C 1.593 1.722 2.140; O 0.903 0.973 1.202; H 1.479 2.792 1.937; H 2.661 1.483 2.119; H 1.217 1.525 3.150"}}, {"species": "NiPr2", "name": "diisopropylaminyl radical", "formula": "C6H14N", "smiles": "CC(C)[N]C(C)C", "spin": "doublet", "⟨S²⟩_in_ωB97M-V": 0.754}], "notes_on_the_results": {"doubts": ["ωB97M-V's reaction energy is 29 kJ/mol below CCSD(T)'s 315 (both electronic), so the main value is unsure."]}, "run_times": ["search over shapes, conformers and spins, with the learned potential OrbMol-v2, 3 runs (16 to 37 atoms): 61 to 819 s each on 4 vCPUs (AMD EPYC).", "PBE0-D3(BJ) relaxations and vibrations, in the DFT code (37 atoms): 638 s on 16 vCPUs (AMD EPYC).", "single points in four functionals, with PBE0's charges and bond orders, in the DFT code (37 atoms): 263 s on 16 vCPUs (AMD EPYC).", "PBE0-D3(BJ) relaxations and vibrations, in the DFT code, 2 runs (16 to 21 atoms): 71 to 177 s each on 8 vCPUs (AMD EPYC).", "single points in four functionals, with PBE0's charges and bond orders, in the DFT code, 2 runs (16 to 21 atoms): 65 to 165 s each on 8 vCPUs (AMD EPYC).", "CCSD(T) in a triple-zeta basis, and MP2 in a quadruple-zeta one, in the DFT code (37 atoms): 92 s on one H200.", "CCSD(T) in a triple-zeta basis, and MP2 in a quadruple-zeta one, in the DFT code, in which at least one calculation stopped for want of memory, 2 runs (16 to 21 atoms): 104 to 215 s each on 16 vCPUs (AMD EPYC).", "CCSD(T) in a triple-zeta basis, and MP2 in a quadruple-zeta one, in the DFT code, 2 runs (16 to 21 atoms): 586 to 926 s each on 32 vCPUs (AMD EPYC).", "PBE0-D3(BJ) single points of the two unrelaxed fragments, in the DFT code (16 atoms): 19 s on 8 vCPUs (AMD EPYC)."]}